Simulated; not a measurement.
{"what": "The least recoil energy that knocks H₂O off a surface, as in sputtering and in the ion step of plasma atomic layer etching", "surface": "bare α-quartz SiO₂(0001), closed by siloxane bridges, then modified (added HF: 10 in the cell, or 7.0 per nm²)", "kick": "It's given to the group H₂O, led by its O, along the outward normal. All its atoms get the same velocity, whereas a real collision usually hits one. Of a recoil of the O alone, only 89% would be the motion of the group as a whole, so its threshold could be quite different.", "series": "Other records change the material, its ending, the modifier, its coverage, the kicked atoms or the angle.", "method": "Born–Oppenheimer molecular dynamics in plane-wave PAW DFT, with r²SCAN in VASP, a cutoff of 400 eV and no dipole correction. So these trajectories have PREC = Accurate, a tolerance of 2e-6 eV for the electrons, and steps at most two thirds as long. The cell has Γ alone, Gaussian smearing of 0.08 eV, whose free energy it follows, and the PAW files F, H, O and Si.", "search": "The kicked atoms are given one common velocity, and the rest start still, at 0 K. Velocity Verlet moves them on VASP's forces, with no thermostat and a time step that keeps each move under about 0.1 Å. As bonds stretch, the electrons are solved again from spin-polarised starts, and a lower state is taken. A trial near the threshold then goes back to about where that state became the lower. The energy that it still gains is added to the outward motion of the kicked atoms and their ligands. A trial ends once the leading atom has turned back, or has come clear, with whatever it carries, by 2.5 Å more than the covalent radii's sum and at least 4 Å, or by 0.8 Å less once it's over the whole slab and pulled by under 0.2 eV/Å. One that does neither in 1.6 ps or 1,050 steps, or that nears the slab's next image, counts as not leaving. One that is clear counts as leaving if it has energy to spare. That is its kinetic energy along the normal, less the binding that remains and the numerical drift of the total energy, of which a hot molecule, or one with atoms that weren't kicked, is charged only its rise's share. The binding comes from the slab and the fragment calculated apart, each neutral and as it stands. Kicks are tried until one that takes it off and one that doesn't lie within 6%. That assumes that a stronger kick never does less, which can fail where the atom runs into others or can take them with it. Where that seemed likely, a weaker kick was tried too.", "limits": "This is one site and one direction, and counts only the first flight. What leaves is taken to be neutral, and the electrons stay in their lowest state that was found. Their total spin is free to change, which a real flight may be too quick for, and would then cost more. There are no vibrations, which would spread the threshold, and no spin–orbit coupling, which would lower it for a heavy open-shell atom. It isn't the ion energy at which sputtering begins, since an ion passes on only part of its energy, and that has to be turned outwards.", "check_against_measurements": "Three thresholds in r²SCAN were checked against electron-beam damage. A threshold's largest part is the energy to free an atom, which was checked by 24 elements' cohesive energies, without zero-point or spin–orbit terms. In r²SCAN those are a mean of 0.36 eV (6%) off, and the differences between elements 0.51 eV (25%), of which 94% have the right sign. The three thresholds meet the marks that were set beforehand, and those differences miss theirs, of 20%. Neither check has a surface of this sort, so it's unchecked.", "slab": "F₁₀H₂₄O₇₇Si₃₅, over 144 Å². The slab was cut from the bulk crystal, with five planes of Si. Its lowest layers are held at the bulk's places, and their cut bonds are capped with OH. Its top was annealed with the learned potential PET-MAD-S 1.6, and r²SCAN+rVV10 then chose among several forms. Of the surface before its modification: Its highest filled level lies at its back. The modified layer is the lowest, in r²SCAN+rVV10 in our DFT code, of those that learned potentials proposed after 9,849 trial structures. A plasma leaves a layer that is less ordered, and often thicker. Its lattice is r²SCAN+rVV10's, from our DFT code. Its free atoms were relaxed in r²SCAN in VASP, to a largest force of 0.02 eV/Å.", "threshold_in_r²SCAN": {"eV": 0.808, "between_eV": [0.7754, 0.818], "found": "where the spare energy vanishes, by interpolation", "the_O_leaves_just_above_it_as": "H₂O", "ratio_to_the_frozen_removal_energy": 1.01}, "the_kicked_atoms": {"about": "In r²SCAN, before the kick. Bonds are judged by distance, up to 1.25 times the covalent radii's sum, but none is counted between a compound's cations, and only one for an H on a non-metal. Bader's charges scatter by about 0.1 e between like atoms.", "kicked_mass_Da": 18.0, "depth_of_the_O_under_the_highest_atom_Å": 0.6, "bonds_to_the_rest_Å": "none", "bonds_within_the_group_Å": {"O–H": [0.96, 0.97]}, "nearest_contact": "O–H, at 1.67 Å. With no bond by that rule, it may still be held by its charge or by hydrogen bonds.", "Bader_charges_e": {"the_kicked_O": -1.28, "the_whole_group": 0.04}, "the_slab's_gap_on_these_k_points_eV": 6.52}, "frozen_removal_energy": {"about": "The energy to take the kicked atoms far away with every atom frozen, theirs and the slab's, as single points on the r²SCAN structure. The slab and the free atoms are each neutral, and each the lowest that a few starting spins led to. The other methods start from r²SCAN's electronic states, and only rVV10 has long-range dispersion. Nothing relaxes, so it's more than a desorption energy.", "eV": {"r²SCAN": 0.8, "r²SCAN+rVV10": 0.88, "PBEsol": 0.82, "RPBE": 0.5, "HSE06": 0.71}, "the_methods": "agree that it costs energy", "spread_eV": 0.38, "spread_%_of_r²SCAN's": 47.2, "moments_in_r²SCAN_μB": {"free H₂O": 0, "the slab that is left": 0.0}}, "trials_in_r²SCAN": [{"kick_eV": 0.7754, "outcome": "H₂O comes clear, but would fall back", "after_fs": 135, "steps_calculated": 135, "highest_rise_of_the_group's_centre_Å": 2.38, "kinetic_energy_along_the_normal_eV": 0.09, "binding_that_remains_eV": 0.12, "spare_eV": -0.03, "drift_of_the_total_energy_%_of_the_kick": 0.3}, {"kick_eV": 0.818, "outcome": "H₂O leaves", "after_fs": 122, "steps_calculated": 122, "highest_rise_of_the_group's_centre_Å": 2.37, "kinetic_energy_along_the_normal_eV": 0.13, "binding_that_remains_eV": 0.12, "spare_eV": 0.01, "drift_of_the_total_energy_%_of_the_kick": 0.3}], "the_slowest_flight_that_left": {"about": "In r²SCAN, after the kick of 0.818 eV. The rise, the kinetic energy and the pull are along the normal, for the centre of mass of the kicked atoms with any ligands that hung on them, less any that have broken away. Their moment is that within the PAW spheres, which hold only part of it.", "columns": ["fs", "rise_Å", "kinetic_energy_eV", "the_cell's_potential_energy_eV", "pull_back_eV_per_Å", "moment_μB"], "rows": [[18.0, 0.51, 0.68, 0.13, 0.4, 0.0], [38.0, 1.01, 0.48, 0.32, 0.39, 0.0], [63.0, 1.51, 0.3, 0.49, 0.29, 0.0], [94.0, 2.0, 0.19, 0.59, 0.18, 0.0]], "hardest_pull_eV_per_Å": 0.41, "at_a_rise_of_Å": 0.62, "as_H₂O_comes_clear": {"angle_from_the_normal_deg": 23, "kinetic_energy_of_its_sideways_motion_eV": 0.02, "kinetic_energy_of_its_rotation_and_vibration_eV": 0.0, "kinetic_energy_of_the_slab_eV": 0.02, "largest_move_of_an_atom_of_the_slab_Å": 0.3}}, "tests_of_the_method": {"The frozen removal energy in r²SCAN on a shifted 2×2 mesh": {"eV": 0.8, "difference_eV": 0.0, "difference_%": 0.1}}, "structure": {"about": "In Å, with atoms counted from 0.", "cell": [[12.878, 0.0, 0.0], [-6.439, 11.153, 0.0], [0.0, 0.0, 25.4]], "symbols": ["Si", "Si", "Si", "Si", "Si", "Si", "Si", "O", "O", "O", "O", "O", "O", "O", "O", "O", "O", "O", "O", "O", "O", "Si", "Si", "Si", "Si", "Si", "Si", "Si", "O", "O", "O", "O", "O", "O", "O", "O", "O", "O", "O", "O", "O", "O", "H", "H", "H", "H", "H", "H", "H", "H", "H", "H", "H", "H", "H", "H", "O", "O", "Si", "O", "O", "Si", "O", "O", "Si", "O", "H", "O", "O", "Si", "O", "O", "Si", "O", "O", "Si", "O", "F", "O", "O", "Si", "O", "O", "Si", "O", "O", "Si", "O", "O", "O", "Si", "O", "O", "Si", "O", "O", "Si", "O", "F", "O", "O", "Si", "O", "O", "Si", "O", "O", "Si", "O", "F", "O", "O", "Si", "O", "O", "Si", "O", "O", "Si", "O", "O", "O", "Si", "O", "O", "Si", "O", "O", "Si", "O", "H", "H", "F", "H", "H", "F", "H", "H", "F", "H", "F", "F", "H", "F", "F", "H"], "positions": [[-0.493, 2.562, 3.098], [-1.413, 7.342, 3.098], [4.106, 0.968, 3.098], [3.186, 5.748, 3.098], [2.267, 10.528, 3.098], [7.786, 4.155, 3.098], [6.866, 8.935, 3.098], [0.478, 3.7, 3.697], [-0.442, 8.48, 3.697], [5.077, 2.107, 3.697], [4.157, 6.887, 3.697], [9.677, 0.514, 3.697], [8.757, 5.293, 3.697], [-5.042, 10.073, 3.697], [-2.709, 11.097, 4.291], [2.81, 4.724, 4.291], [1.891, 9.504, 4.291], [7.41, 3.131, 4.291], [6.49, 7.911, 4.291], [-0.869, 1.538, 4.291], [-1.789, 6.317, 4.291], [-3.974, 10.299, 4.89], [1.545, 3.926, 4.89], [0.625, 8.706, 4.89], [6.144, 2.333, 4.89], [5.224, 7.113, 4.89], [10.744, 0.739, 4.89], [-3.054, 5.519, 4.89], [0.299, 1.628, 2.0], [-0.621, 6.408, 2.0], [4.898, 0.035, 2.0], [3.978, 4.815, 2.0], [3.058, 9.595, 2.0], [8.578, 3.222, 2.0], [7.658, 8.001, 2.0], [-1.658, 3.46, 2.441], [-2.578, 8.24, 2.441], [2.942, 1.867, 2.441], [2.022, 6.647, 2.441], [7.541, 0.274, 2.441], [6.621, 5.054, 2.441], [5.701, 9.833, 2.441], [0.004, 0.703, 2.009], [-0.916, 5.483, 2.009], [-1.836, 10.263, 2.009], [3.683, 3.89, 2.009], [2.764, 8.669, 2.009], [8.283, 2.296, 2.009], [7.363, 7.076, 2.009], [10.314, 3.192, 2.192], [-3.484, 7.972, 2.192], [2.035, 1.599, 2.192], [1.115, 6.379, 2.192], [6.634, 0.006, 2.192], [5.714, 4.786, 2.192], [4.794, 9.565, 2.192], [2.033, 2.536, 5.549], [-4.668, 11.153, 6.075], [1.734, 1.469, 6.735], [0.277, 1.725, 7.381], [2.83, 1.63, 7.915], [-0.483, 2.555, 8.539], [0.473, 3.704, 9.149], [2.834, 6.433, 12.915], [-2.031, 0.605, 10.304], [-0.879, 1.59, 9.77], [2.101, 5.991, 12.45], [1.111, 7.308, 5.522], [-5.597, 15.934, 6.074], [0.815, 6.258, 6.716], [-0.623, 6.523, 7.392], [1.929, 6.43, 7.875], [-1.386, 7.364, 8.541], [-0.419, 8.508, 9.157], [0.925, 4.555, 11.649], [-3.041, 5.581, 10.352], [-1.783, 6.383, 9.762], [-3.86, 6.538, 11.347], [6.623, 0.93, 5.519], [-0.064, 9.56, 6.087], [6.327, -0.111, 6.721], [4.89, 0.146, 7.403], [7.435, 0.093, 7.888], [4.132, 0.958, 8.578], [5.085, 2.138, 9.178], [8.631, 3.221, 12.845], [3.449, -0.589, 11.252], [3.828, -0.019, 9.809], [5.705, 5.712, 5.524], [-0.978, 14.334, 6.087], [5.411, 4.662, 6.719], [3.961, 4.879, 7.387], [6.523, 4.863, 7.879], [3.214, 5.727, 8.544], [4.196, 6.85, 9.144], [4.592, 7.905, 11.57], [1.565, 3.881, 10.321], [2.786, 4.763, 9.77], [2.172, 2.468, 10.719], [4.794, 10.485, 5.504], [-1.949, 19.099, 6.057], [4.449, 9.427, 6.679], [2.979, 9.701, 7.279], [5.503, 9.557, 7.881], [2.305, 10.526, 8.49], [3.319, 11.609, 9.115], [5.133, 10.431, 10.809], [0.715, 8.661, 10.28], [1.93, 9.517, 9.699], [1.261, 7.235, 10.701], [10.321, 4.118, 5.51], [3.611, 12.738, 6.081], [10.011, 3.071, 6.701], [8.553, 3.334, 7.334], [11.098, 3.247, 7.883], [7.833, 4.173, 8.509], [8.82, 5.279, 9.133], [10.397, 4.326, 11.174], [6.241, 2.278, 10.278], [7.434, 3.176, 9.719], [9.397, 8.897, 5.509], [2.691, 17.526, 6.085], [9.088, 7.863, 6.716], [7.648, 8.152, 7.374], [10.199, 8.039, 7.876], [6.853, 8.956, 8.533], [7.762, 10.165, 9.084], [10.152, 8.993, 11.325], [5.259, 7.104, 10.335], [6.493, 7.932, 9.738], [7.44, 10.604, 9.886], [9.488, 8.318, 11.511], [5.707, 2.906, 11.627], [7.693, 3.451, 12.792], [8.692, 2.27, 12.674], [0.17, 9.318, 11.599], [-0.04, 4.569, 11.73], [3.201, 5.774, 13.517], [6.834, 0.869, 10.69], [3.908, 7.415, 12.106], [5.802, 5.696, 10.843], [-2.794, 1.298, 11.521], [4.754, 9.64, 11.244], [1.944, -0.24, 11.632], [4.336, 0.177, 12.313], [9.768, 3.877, 11.801]], "held_atoms": [0, 1, 2, 3, 4, 5, 6, 7, 8, 9, 10, 11, 12, 13, 14, 15, 16, 17, 18, 19, 20, 21, 22, 23, 24, 25, 26, 27, 28, 29, 30, 31, 32, 33, 34, 35, 36, 37, 38, 39, 40, 41, 42, 43, 44, 45, 46, 47, 48, 49, 50, 51, 52, 53, 54, 55], "kicked_atoms": [63, 66, 137], "direction_of_the_kick": [0, 0, 1], "moves_of_over_0.2_Å_by_the_end_of_the_trial_at_0.818_eV": {"O 63": [0.3, 0.21, 2.33], "H 66": [0.17, 0.21, 2.81], "H 137": [0.4, 0.51, 2.49], "H 139": [0.22, 0.01, 0.2]}}, "run_times": ["r²SCAN relaxation in VASP (146 atoms): 1,476 s on 32 vCPUs (AMD EPYC).", "single point in VASP (r²SCAN), 6 runs (143 to 146 atoms): 81 to 311 s each on 32 vCPUs (AMD EPYC).", "single points of a free atom or molecule in VASP, in several spin states (r²SCAN), 3 runs (3 atoms): 57 to 95 s each on 16 vCPUs (AMD EPYC, Intel Xeon).", "a leg of a r²SCAN trajectory in VASP, 8 runs (146 atoms): 3,479 to 4,757 s each on 32 vCPUs (AMD EPYC).", "single points in VASP (r²SCAN, r²SCAN+rVV10, PBEsol, RPBE), 2 runs (143 to 146 atoms): 173 to 200 s each on 32 vCPUs (AMD EPYC).", "single points of a free atom or molecule in VASP, in several spin states (r²SCAN, r²SCAN+rVV10, PBEsol, RPBE) (3 atoms): 62 s on 16 vCPUs (AMD EPYC).", "r²SCAN single point in VASP, with Bader's charges by critic2 (146 atoms): 108 s on 32 vCPUs (Intel Xeon).", "single points in VASP (r²SCAN, HSE06), 2 runs (143 to 146 atoms): 615 to 624 s each on 32 vCPUs (AMD EPYC, Intel Xeon).", "single points of a free atom or molecule in VASP, in several spin states (r²SCAN, HSE06) (3 atoms): 56 s on 16 vCPUs (AMD EPYC)."]}